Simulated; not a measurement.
{"formula": "TaIrSe4", "space_group": "Pmn2_1", "property": "electric field gradients and quadrupole couplings", "method": {"name": "r²SCAN+rVV10", "program": "dft", "known_error": "These runs use's own PAW data, which differ from the ground state's."}, "notes": ["The gradients are for atoms at rest. Vzz is the tensor's principal value of largest size. A coupling is the size of eQVzz/h, for the isotope's tabulated quadrupole moment Q (Stone, IAEA, INDC(NDS)-0833, 2021). A site's number counts its element's sites in the structure's order.", "Spin–orbit coupling is left out, which can move the gradients at and beside Ir and Ta. In our tests it moved some heavy elements' by next to nothing, and Bi's in Bi₂Se₃ by over half."], "caution": "The crystal's structure or ground state is in some doubt; see the notes after the results.", "structure": {"cell": {"a": 3.6, "b": 11.702, "c": 12.495}, "sites": [["Ir", "2a", 0, 0.0337, 0], ["Ir", "2a", 0, 0.2483, 0.4945], ["Ta", "2a", 0, 0.5509, 1.0028], ["Ta", "2a", 0, 0.7644, 0.4941], ["Se", "2a", 0, 0.062, 0.3943], ["Se", "2a", 0, 0.1839, 0.856], ["Se", "2a", 0, 0.3467, 0.1079], ["Se", "2a", 0, 0.3966, 0.6408], ["Se", "2a", 0, 0.5605, 0.3904], ["Se", "2a", 0, 0.6961, 0.8612], ["Se", "2a", 0, 0.8476, 0.0996], ["Se", "2a", 0, 0.9121, 0.6337]], "relaxed_in": "r²SCAN+rVV10", "starting_structure": "a guess, made by putting other elements into another crystal's structure, and relaxing or resizing it with learned potentials"}, "values": {"sites": {"Ir1": {"Vzz_1e21_V_per_m2": 10.1, "asymmetry": 0.42, "Vzz_axis": "at 72° to its shortest bond (to Se)", "isotope": "191Ir", "quadrupole_coupling_size_MHz": 198, "highest_NQR_line_MHz": 102}, "Ir2": {"Vzz_1e21_V_per_m2": 11.2, "asymmetry": 0.43, "Vzz_axis": "at 74° to its shortest bond (to Se)", "isotope": "191Ir", "quadrupole_coupling_size_MHz": 221, "highest_NQR_line_MHz": 114}, "Ta1": {"Vzz_1e21_V_per_m2": -17.9, "asymmetry": 0.15, "isotope": "181Ta", "quadrupole_coupling_size_MHz": 1374, "highest_NQR_line_MHz": 294}, "Ta2": {"Vzz_1e21_V_per_m2": -18.2, "asymmetry": 0.2, "isotope": "181Ta", "quadrupole_coupling_size_MHz": 1393, "highest_NQR_line_MHz": 297}, "Se1": {"Vzz_1e21_V_per_m2": -12.4, "asymmetry": 0.25}, "Se2": {"Vzz_1e21_V_per_m2": 21.2, "asymmetry": 0.13}, "Se3": {"Vzz_1e21_V_per_m2": -9.15, "asymmetry": 0.1}, "Se4": {"Vzz_1e21_V_per_m2": 21.6, "asymmetry": 0.12}, "Se5": {"Vzz_1e21_V_per_m2": -9.78, "asymmetry": 0.09}, "Se6": {"Vzz_1e21_V_per_m2": -22.8, "asymmetry": 0.34}, "Se7": {"Vzz_1e21_V_per_m2": -12.7, "asymmetry": 0.3}, "Se8": {"Vzz_1e21_V_per_m2": -22.7, "asymmetry": 0.34}}}, "ground_state": {"method": "r²SCAN+rVV10", "program": "dft", "energy_above_hull_meV_per_atom": 0, "magnetic_order": "none"}, "notes_on_the_results": {"notes": ["By Löwdin's projections in the DFT code, Ir1's d orbitals hold 7.85 electrons, and dxy + dx²−y² − (dxz + dyz)/2 − dz² is +0.10, with z along the axis of Vzz; Ir2's d orbitals hold 7.85 electrons, and dxy + dx²−y² − (dxz + dyz)/2 − dz² is +0.11, with z along the axis of Vzz. These counts move charge from anions to cations, so they compare only between sites with like neighbours, and to about 0.03 electron. A positive imbalance makes Vzz more positive, but uneven p orbitals, which aren't counted, often outweigh it.", "The gradient at Ir1 and Ir2 is less sure than the known error says.", "The remaining notes are on the crystal's structure and ground state.", "The ground state's band edges weren't searched for again with spin–orbit coupling, so its gap with that may be too wide.", "In r²SCAN+rVV10, a gap as narrow as this crystal's is often half the real one, or less."]}, "run_times": {"this_property": ["r²SCAN+rVV10 single point with electric field gradients (24 atoms, 108 k-points): 2.3 min on 4 vCPUs (Intel Xeon).", "r²SCAN+rVV10 single point (24 atoms, 108 k-points): 62 s on 16 vCPUs (AMD EPYC).", "Together these used 26 vCPU-minutes."]}}